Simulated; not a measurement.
{"formula": "Hg2AsCl", "space_group": "Pmma", "property": "Bader charges", "method": {"name": "r²SCAN+rVV10, with Bader's analysis of the density", "program": "our DFT code", "known_error": "In our tests on over 100 crystals, our DFT code's and VASP's mean charges of an element differed by 0.01 e in the median, and by about 0.3 e at most, in perchlorates, where our DFT code's match a calculation with all the electrons."}, "notes": ["A Bader charge is not an oxidation state: in a salt it's usually smaller, and in an alloy it also counts how the atoms share the space.", "Our own script averages the atoms' charges, and gives any maximum of the density on a bond between two like atoms of a non-metal or metalloid to those atoms.", "The values leave out spin–orbit coupling.", "The remaining notes are on the crystal's structure and ground state.", "Without spin–orbit coupling, a narrow gap in r²SCAN+rVV10 of a compound of Sb, Te, Hg or Tl can be too wide as well as too narrow."], "values": {"mean_charges_e": {"Hg": 0.35, "As": -0.07, "Cl": -0.63}, "mean_basin_volumes_Å3": {"Hg": 27.4, "As": 26.5, "Cl": 29.7}}, "structure": {"cell": {"a": 7.08, "b": 4.727, "c": 6.628}, "sites": [["Hg", "2a", 0, 0, 0], ["Hg", "2f", 0.25, 0.5, 0.4056], ["As", "2e", 0.25, 0, 0.268], ["Cl", "2f", 0.25, 0.5, 0.8026]], "relaxed_in": "r²SCAN+rVV10", "starting_structure": "a calculated one from the Alexandria database"}, "ground_state": {"method": "r²SCAN+rVV10", "program": "our DFT code", "energy_above_hull_meV_per_atom": 30, "magnetic_order": "none"}, "notes_on_the_results": {"notes": ["The remaining notes are on the crystal's structure and ground state.", "The crystal's relaxation began in space group P2_1/m with 8 atoms in the primitive cell, and ended within 0.03 Å of the higher symmetry of space group Pmma."]}, "run_times": {"this_property": ["Our DFT code, r²SCAN+rVV10 single point with Bader charges (8 atoms, 200 k-points): 18 s on 4 vCPUs (AMD EPYC)."]}}